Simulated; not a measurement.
{"formula": "ScSbSe3", "space_group": "P2_1/m", "property": "surface energy and band edges", "of": {"face": "(0 0 1)", "termination": "Se, with Se at 0.09 Å and Sb at 1.35 Å beneath it as cut"}, "method": {"name": "r²SCAN+rVV10 on a slab, with HSE06 for the band edges that are marked so", "program": "dft", "known_error": "In our tests on ten faces, ionisation energies were on average 0.4 eV off in HSE06 and 0.8 in r²SCAN, and up to 1.1 and 1.7 too low (MgO), and seven faces' affinities 0.3 and 0.4 eV off on average, and up to 0.9 and 1.2; the surface energy is untested."}, "notes": ["Layers, chains or molecules can stay where the learned potential left them, with forces under the limit, so the outer atoms' moves are unsure.", "The cut breaks no bond between nearest neighbours.", "The slab is bare and stoichiometric. A learned potential (PET-OMat) chose its cut and starting positions, from which r²SCAN+rVV10 relaxed it, with its middle held. A reconstruction may have been missed.", "The values leave out spin–orbit coupling.", "The remaining notes are on the crystal's structure and ground state.", "Without spin–orbit coupling, a narrow gap in r²SCAN+rVV10 of a compound of Sb, Te, Hg or Tl can be too wide as well as too narrow."], "structure": {"cell": {"a": 7.007, "b": 3.888, "c": 9.657, "beta": 89.94}, "sites": [["Sc", "2e", 0.0688, 0.25, 0.326], ["Sb", "2e", 0.4195, 0.25, 0.7017], ["Se", "2e", 0.0876, 0.25, 0.8323], ["Se", "2e", 0.397, 0.25, 0.1587], ["Se", "2e", 0.7772, 0.25, 0.5095]], "relaxed_in": "r²SCAN+rVV10", "starting_structure": "a calculated one from the Alexandria database", "slab": {"atoms": 30, "thickness_A": 29.0, "surface_cell": {"a": 3.89, "b": 7.01, "gamma": 90.0}}}, "values": {"surface_energy_J_per_m2": 0.14, "cleavage_energy_meV_per_A2": 17.2, "ionisation_energy_eV": 5.39, "electron_affinity_eV": 4.6, "ionisation_energy_hse06_eV": 5.5, "electron_affinity_hse06_eV": 4.36, "gap_at_face_eV": 0.79, "tensile_surface_stress_averaged_over_directions_N_per_m": 0.0, "outer_atoms_move_out_from_slab_middle_A": {"Se": 0.01}}, "ground_state": {"method": "r²SCAN+rVV10", "program": "dft", "energy_above_hull_meV_per_atom": 27, "magnetic_order": "none"}, "run_times": {"this_property": ["The learned potential PET-OMat, first guess at the structure, which DFT may not use (10 atoms): 8 s on 4 vCPUs (AMD EPYC).", "The learned potential PET-OMat, screening and relaxations of candidate slabs (at most 128 atoms, 14 faces): 99 s on 16 vCPUs (Intel Xeon).", "r²SCAN+rVV10 relaxation in a fixed cell, 2 runs (24 k-points, cell with vacuum): 16 s (20 atoms, 4 steps) and 22 s (30 atoms, 2 steps) on 16 vCPUs (AMD EPYC).", "r²SCAN+rVV10 single point, 2 runs (32 k-points, cell with vacuum): 11 s (20 atoms) and 23 s (30 atoms) on 16 vCPUs (AMD EPYC).", "r²SCAN+rVV10 single point, 2 runs: 17 s (20 atoms, 15 k-points, cell with vacuum) and 21 s (10 atoms, 128 k-points) on 4 vCPUs (AMD EPYC).", "r²SCAN+rVV10 single point with band energies (30 atoms, 32 k-points, bands at 26 k-points, cell with vacuum): 36 s on 16 vCPUs (AMD EPYC).", "r²SCAN+rVV10 single point with band energies, 2 runs (10 atoms, 72 k-points, bands at 1 k-point): 12 to 13 s each on 4 vCPUs (AMD EPYC).", "HSE06 single point with band energies (10 atoms, 72 k-points, bands at 2 k-points): 36 s on 16 vCPUs (AMD EPYC).", "HSE06 single point (20 atoms, 15 k-points, cell with vacuum): 48 s on 16 vCPUs (AMD EPYC).", "Together these used 82 vCPU-minutes."]}}